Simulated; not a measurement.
{"material": "amorphous Pr₀.₆Al₀.₄O₁.₅ on GaN", "family": "amorphous insulators on GaN and silicon carbide", "design": {"channel": "GaN", "host": "Pr", "guest": "Al", "share": 0.4, "nitrogen": 0}, "what": "one periodic stack of amorphous Pr₀.₆Al₀.₄O₁.₅ and GaN(0001), with two interfaces", "formula": "Al17Ga120Pr25H18N120O72", "method": "Quenched from the melt with the learned potential PET-MAD, and partly relaxed in r²SCAN (our DFT code) with the channel's inner planes held. The barriers use this stack's line-up, HSE06 edges for the channel, and dielectric-dependent PBE0 edges for the vibrating glass. The channel is two mirrored halves, whose backs are capped with hydrogen and face each other across a gap.", "check_against_measurements": {"summary": "Barriers for holes were compared with 18 photoemission values from three groups, mostly of simple oxides on GaN. A change of insulator within one group's values was 0.63 eV off, against 1.03 eV for predicting no change, but among the metal oxides alone it was hardly better than predicting no change. Barriers for electrons failed the same check (1.6 eV off, no better than no change), and oxynitrides, the interface's own dipole and the other properties are unchecked.", "properties": {"barrier for holes": {"bar": "missed, with an error in a change of 0.63 eV, where 0.5 was allowed and predicting no change gives 1.03", "least_change_taken_as_resolved": "0.65 eV"}}, "failed": {"barrier for electrons": "an error in a change of 1.63 eV, against a bar of 0.50 and 1.60 for predicting no change"}}, "known_limit": "Against 12 measured cases on GaN and SiC, ten of this method's conduction edges were within about 0.8 eV, as often high as low. MgO's was about 3 eV too low, and that of an oxide of Al and Ti 1.5 eV too high. So a change in the barrier for electrons between insulators was no better than predicting none. Where our DFT code holds a lanthanide's 4f shell in the core, it uses pslibrary's PAW files with an added f projector. That projector was set by agreement with VASP, so a repeat in VASP isn't wholly independent.", "caveats": ["The learned potential treated Pr as La. DFT has Pr with its 4f shell in the core, so the edges leave out any 4f levels.", "By our own rule, a cell is partly crystallised if its cations' strongest Bragg peak is over half a perfect crystal's. Glassy ones have 0.15 to 0.4 of it, and some lie between.", "The hybrid's gaps of these glasses can miss those of real films by about 2 eV either way. Silica's is 9.9 eV against a measured 8.9 (Afanas'ev and Stesmans, 2000), and MgO's barriers on GaN are 2.3 eV for holes and 0.1 for electrons, against a measured 1.2 and 2.8 (Supardan and colleagues, 2019)."], "quench_ps": 13.8, "partly_crystallised": false, "strongest_bragg_peak_of_the_cations": 0.228, "barriers_ev": {"electrons": 2.382, "holes": 0.218}, "r2scan_gap_at_one_k_point_ev": 1.659, "largest_force_left_ev_angstrom": 0.305, "structure_from_learned_potential": {"lattice_angstrom": [[9.567, 5.524, 0.0], [-9.567, 5.524, 0.0], [0.0, 0.0, 47.608]], "sites_fractional": [["Ga", 0.9934, 0.4972, 0.585], ["Ga", 0.1653, 0.8288, 0.5904], ["Ga", 0.0022, 0.9965, 0.5914], ["Ga", 0.1654, 0.3285, 0.5892], ["Ga", 0.3235, 0.657, 0.5915], ["Ga", 0.3305, 0.1618, 0.5897], ["Ga", 0.491, 0.493, 0.5879], ["Ga", 0.6583, 0.8238, 0.5922], ["Ga", 0.495, 0.9964, 0.5901], ["Ga", 0.6604, 0.3284, 0.5872], ["Ga", 0.8274, 0.6639, 0.5878], ["Ga", 0.8306, 0.1617, 0.582], ["N", 0.1631, 0.6631, 0.5755], ["N", 0.3313, 0.9971, 0.5755], ["N", 0.1659, 0.1641, 0.5759], ["N", 0.3276, 0.4971, 0.5752], ["N", 0.4933, 0.8273, 0.5782], ["N", 0.4946, 0.3274, 0.5754], ["N", 0.6607, 0.6624, 0.5754], ["N", 0.8297, 0.9925, 0.578], ["N", 0.6636, 0.1625, 0.5752], ["N", 0.8256, 0.4958, 0.5747], ["N", 0.9966, 0.8277, 0.5762], ["N", 0.9972, 0.3293, 0.5747], ["Ga", 0.1681, 0.6681, 0.5346], ["Ga", 0.3329, 0.9998, 0.5349], ["Ga", 0.167, 0.1663, 0.535], ["Ga", 0.3327, 0.5004, 0.5347], ["Ga", 0.4989, 0.832, 0.536], ["Ga", 0.4983, 0.3324, 0.5344], ["Ga", 0.6658, 0.6663, 0.5347], ["Ga", 0.8331, 0.9962, 0.5349], ["Ga", 0.6645, 0.1658, 0.5336], ["Ga", 0.832, 0.5001, 0.5337], ["Ga", 0.0004, 0.8328, 0.5351], ["Ga", 0.0016, 0.3338, 0.5334], ["N", 0.0, 0.5, 0.5213], ["N", 0.1667, 0.8333, 0.5213], ["N", 0.0, 0.0, 0.5213], ["N", 0.1667, 0.3333, 0.5213], ["N", 0.3333, 0.6667, 0.5213], ["N", 0.3333, 0.1667, 0.5213], ["N", 0.5, 0.5, 0.5213], ["N", 0.6667, 0.8333, 0.5213], ["N", 0.5, 0.0, 0.5213], ["N", 0.6667, 0.3333, 0.5213], ["N", 0.8333, 0.6667, 0.5213], ["N", 0.8333, 0.1667, 0.5213], ["Ga", 0.0, 0.5, 0.4802], ["Ga", 0.1667, 0.8333, 0.4802], ["Ga", 0.0, 0.0, 0.4802], ["Ga", 0.1667, 0.3333, 0.4802], ["Ga", 0.3333, 0.6667, 0.4802], ["Ga", 0.3333, 0.1667, 0.4802], ["Ga", 0.5, 0.5, 0.4802], ["Ga", 0.6667, 0.8333, 0.4802], ["Ga", 0.5, 0.0, 0.4802], ["Ga", 0.6667, 0.3333, 0.4802], ["Ga", 0.8333, 0.6667, 0.4802], ["Ga", 0.8333, 0.1667, 0.4802], ["N", 0.1667, 0.6667, 0.4668], ["N", 0.3333, 1.0, 0.4668], ["N", 0.1667, 0.1667, 0.4668], ["N", 0.3333, 0.5, 0.4668], ["N", 0.5, 0.8333, 0.4668], ["N", 0.5, 0.3333, 0.4668], ["N", 0.6667, 0.6667, 0.4668], ["N", 0.8333, 1.0, 0.4668], ["N", 0.6667, 0.1667, 0.4668], ["N", 0.8333, 0.5, 0.4668], ["N", 0.0, 0.8333, 0.4668], ["N", 1.0, 0.3333, 0.4668], ["Ga", 0.1667, 0.6667, 0.4257], ["Ga", 0.3333, 1.0, 0.4257], ["Ga", 0.1667, 0.1667, 0.4257], ["Ga", 0.3333, 0.5, 0.4257], ["Ga", 0.5, 0.8333, 0.4257], ["Ga", 0.5, 0.3333, 0.4257], ["Ga", 0.6667, 0.6667, 0.4257], ["Ga", 0.8333, 1.0, 0.4257], ["Ga", 0.6667, 0.1667, 0.4257], ["Ga", 0.8333, 0.5, 0.4257], ["Ga", 0.0, 0.8333, 0.4257], ["Ga", 1.0, 0.3333, 0.4257], ["N", 0.0, 0.5, 0.4122], ["N", 0.1667, 0.8333, 0.4122], ["N", 0.0, 0.0, 0.4122], ["N", 0.1667, 0.3333, 0.4122], ["N", 0.3333, 0.6667, 0.4122], ["N", 0.3333, 0.1667, 0.4122], ["N", 0.5, 0.5, 0.4122], ["N", 0.6667, 0.8333, 0.4122], ["N", 0.5, 0.0, 0.4122], ["N", 0.6667, 0.3333, 0.4122], ["N", 0.8333, 0.6667, 0.4122], ["N", 0.8333, 0.1667, 0.4122], ["Ga", 0.0, 0.5, 0.3711], ["Ga", 0.1667, 0.8333, 0.3711], ["Ga", 0.0, 0.0, 0.3711], ["Ga", 0.1667, 0.3333, 0.3711], ["Ga", 0.3333, 0.6667, 0.3711], ["Ga", 0.3333, 0.1667, 0.3711], ["Ga", 0.5, 0.5, 0.3711], ["Ga", 0.6667, 0.8333, 0.3711], ["Ga", 0.5, 0.0, 0.3711], ["Ga", 0.6667, 0.3333, 0.3711], ["Ga", 0.8333, 0.6667, 0.3711], ["Ga", 0.8333, 0.1667, 0.3711], ["N", 0.1667, 0.6667, 0.3577], ["N", 0.3333, 1.0, 0.3577], ["N", 0.1667, 0.1667, 0.3577], ["N", 0.3333, 0.5, 0.3577], ["N", 0.5, 0.8333, 0.3577], ["N", 0.5, 0.3333, 0.3577], ["N", 0.6667, 0.6667, 0.3577], ["N", 0.8333, 1.0, 0.3577], ["N", 0.6667, 0.1667, 0.3577], ["N", 0.8333, 0.5, 0.3577], ["N", 0.0, 0.8333, 0.3577], ["N", 1.0, 0.3333, 0.3577], ["H", 0.3333, 1.0, 0.3363], ["H", 0.1667, 0.1667, 0.3363], ["H", 0.3333, 0.5, 0.3363], ["H", 0.5, 0.8333, 0.3363], ["H", 0.6667, 0.6667, 0.3363], ["H", 0.6667, 0.1667, 0.3363], ["H", 0.8333, 0.5, 0.3363], ["H", 0.0, 0.8333, 0.3363], ["H", 1.0, 0.3333, 0.3363], ["Ga", 0.9937, 0.496, 0.9965], ["Ga", 0.1676, 0.8354, 0.9978], ["Ga", 0.0007, 0.0005, 0.0077], ["Ga", 0.1668, 0.3368, 0.9994], ["Ga", 0.3326, 0.6632, 0.0097], ["Ga", 0.3368, 0.1684, 0.9986], ["Ga", 0.5061, 0.5024, 0.0022], ["Ga", 0.6684, 0.8331, 0.0012], ["Ga", 0.5024, 0.0025, 0.0005], ["Ga", 0.6683, 0.3358, 0.9985], ["Ga", 0.833, 0.6615, 0.9978], ["Ga", 0.8365, 0.1708, 0.0007], ["N", 0.1639, 0.6648, 0.012], ["N", 0.3337, 0.9997, 0.0127], ["N", 0.1687, 0.1693, 0.0129], ["N", 0.3341, 0.4971, 0.0151], ["N", 0.5005, 0.8334, 0.0142], ["N", 0.5006, 0.3323, 0.0138], ["N", 0.6735, 0.6712, 0.0142], ["N", 0.8338, 0.0014, 0.0145], ["N", 0.6678, 0.1677, 0.0135], ["N", 0.8348, 0.5001, 0.0135], ["N", 0.0006, 0.8319, 0.0125], ["N", 0.0019, 0.3364, 0.0132], ["Ga", 0.1627, 0.6658, 0.0548], ["Ga", 0.3333, 0.0002, 0.054], ["Ga", 0.1694, 0.169, 0.055], ["Ga", 0.3335, 0.4972, 0.0562], ["Ga", 0.5022, 0.8358, 0.0559], ["Ga", 0.5009, 0.3326, 0.0545], ["Ga", 0.6685, 0.6672, 0.0548], ["Ga", 0.8322, 0.0007, 0.0558], ["Ga", 0.6671, 0.168, 0.0544], ["Ga", 0.8331, 0.4994, 0.054], ["Ga", 0.9994, 0.8305, 0.0548], ["Ga", 0.0003, 0.3346, 0.0542], ["N", 0.0, 0.5, 0.068], ["N", 0.1667, 0.8333, 0.068], ["N", 0.0, 0.0, 0.068], ["N", 0.1667, 0.3333, 0.068], ["N", 0.3333, 0.6667, 0.068], ["N", 0.3333, 0.1667, 0.068], ["N", 0.5, 0.5, 0.068], ["N", 0.6667, 0.8333, 0.068], ["N", 0.5, 0.0, 0.068], ["N", 0.6667, 0.3333, 0.068], ["N", 0.8333, 0.6667, 0.068], ["N", 0.8333, 0.1667, 0.068], ["Ga", 0.0, 0.5, 0.1091], ["Ga", 0.1667, 0.8333, 0.1091], ["Ga", 0.0, 0.0, 0.1091], ["Ga", 0.1667, 0.3333, 0.1091], ["Ga", 0.3333, 0.6667, 0.1091], ["Ga", 0.3333, 0.1667, 0.1091], ["Ga", 0.5, 0.5, 0.1091], ["Ga", 0.6667, 0.8333, 0.1091], ["Ga", 0.5, 0.0, 0.1091], ["Ga", 0.6667, 0.3333, 0.1091], ["Ga", 0.8333, 0.6667, 0.1091], ["Ga", 0.8333, 0.1667, 0.1091], ["N", 0.1667, 0.6667, 0.1226], ["N", 0.3333, 1.0, 0.1226], ["N", 0.1667, 0.1667, 0.1226], ["N", 0.3333, 0.5, 0.1226], ["N", 0.5, 0.8333, 0.1226], ["N", 0.5, 0.3333, 0.1226], ["N", 0.6667, 0.6667, 0.1226], ["N", 0.8333, 1.0, 0.1226], ["N", 0.6667, 0.1667, 0.1226], ["N", 0.8333, 0.5, 0.1226], ["N", 0.0, 0.8333, 0.1226], ["N", 1.0, 0.3333, 0.1226], ["Ga", 0.1667, 0.6667, 0.1637], ["Ga", 0.3333, 1.0, 0.1637], ["Ga", 0.1667, 0.1667, 0.1637], ["Ga", 0.3333, 0.5, 0.1637], ["Ga", 0.5, 0.8333, 0.1637], ["Ga", 0.5, 0.3333, 0.1637], ["Ga", 0.6667, 0.6667, 0.1637], ["Ga", 0.8333, 1.0, 0.1637], ["Ga", 0.6667, 0.1667, 0.1637], ["Ga", 0.8333, 0.5, 0.1637], ["Ga", 0.0, 0.8333, 0.1637], ["Ga", 1.0, 0.3333, 0.1637], ["N", 0.0, 0.5, 0.1771], ["N", 0.1667, 0.8333, 0.1771], ["N", 0.0, 0.0, 0.1771], ["N", 0.1667, 0.3333, 0.1771], ["N", 0.3333, 0.6667, 0.1771], ["N", 0.3333, 0.1667, 0.1771], ["N", 0.5, 0.5, 0.1771], ["N", 0.6667, 0.8333, 0.1771], ["N", 0.5, 0.0, 0.1771], ["N", 0.6667, 0.3333, 0.1771], ["N", 0.8333, 0.6667, 0.1771], ["N", 0.8333, 0.1667, 0.1771], ["Ga", 0.0, 0.5, 0.2182], ["Ga", 0.1667, 0.8333, 0.2182], ["Ga", 0.0, 0.0, 0.2182], ["Ga", 0.1667, 0.3333, 0.2182], ["Ga", 0.3333, 0.6667, 0.2182], ["Ga", 0.3333, 0.1667, 0.2182], ["Ga", 0.5, 0.5, 0.2182], ["Ga", 0.6667, 0.8333, 0.2182], ["Ga", 0.5, 0.0, 0.2182], ["Ga", 0.6667, 0.3333, 0.2182], ["Ga", 0.8333, 0.6667, 0.2182], ["Ga", 0.8333, 0.1667, 0.2182], ["N", 0.1667, 0.6667, 0.2317], ["N", 0.3333, 1.0, 0.2317], ["N", 0.1667, 0.1667, 0.2317], ["N", 0.3333, 0.5, 0.2317], ["N", 0.5, 0.8333, 0.2317], ["N", 0.5, 0.3333, 0.2317], ["N", 0.6667, 0.6667, 0.2317], ["N", 0.8333, 1.0, 0.2317], ["N", 0.6667, 0.1667, 0.2317], ["N", 0.8333, 0.5, 0.2317], ["N", 0.0, 0.8333, 0.2317], ["N", 1.0, 0.3333, 0.2317], ["H", 0.3333, 1.0, 0.2531], ["H", 0.1667, 0.1667, 0.2531], ["H", 0.3333, 0.5, 0.2531], ["H", 0.5, 0.8333, 0.2531], ["H", 0.6667, 0.6667, 0.2531], ["H", 0.6667, 0.1667, 0.2531], ["H", 0.8333, 0.5, 0.2531], ["H", 0.0, 0.8333, 0.2531], ["H", 1.0, 0.3333, 0.2531], ["O", 0.1458, 0.7953, 0.87], ["Al", 0.2543, 0.6586, 0.7162], ["Pr", 0.8549, 0.3179, 0.8296], ["O", 0.3389, 0.1752, 0.9603], ["Pr", 0.4473, 0.2669, 0.8494], ["O", 0.6034, 0.5759, 0.6751], ["Al", 0.6846, 0.012, 0.9489], ["O", 0.849, 0.5006, 0.6739], ["O", 0.1063, 0.8574, 0.7352], ["O", 0.3219, 0.1867, 0.8974], ["O", 0.9749, 0.483, 0.9583], ["O", 0.0699, 0.4166, 0.6728], ["O", 0.9582, 0.6271, 0.9122], ["Al", 0.513, 0.1733, 0.6431], ["Pr", 0.4019, 0.9103, 0.8611], ["O", 0.6161, 0.9665, 0.7695], ["O", 0.3462, 0.1503, 0.6297], ["O", 0.1771, 0.3595, 0.9613], ["Al", 0.8174, 0.4844, 0.938], ["O", 0.9417, 0.643, 0.7776], ["O", 0.5693, 0.1631, 0.8804], ["Pr", 0.6432, 0.7447, 0.7092], ["O", 0.8545, 0.1943, 0.8705], ["Al", 0.1752, 0.199, 0.8855], ["O", 0.4266, 0.6181, 0.9199], ["O", 0.3819, 0.3297, 0.7089], ["O", 0.5197, 0.1742, 0.6793], ["O", 0.7911, 0.6206, 0.627], ["O", 0.614, 0.9191, 0.689], ["Pr", 0.0971, 0.6997, 0.8202], ["O", 0.6423, 0.7825, 0.6297], ["O", 0.8815, 0.1164, 0.7492], ["Al", 0.0271, 0.8223, 0.7676], ["O", 0.6697, 0.4865, 0.9149], ["O", 0.4363, 0.0748, 0.8286], ["O", 0.563, 0.4021, 0.7598], ["O", 0.336, 0.2594, 0.7982], ["Pr", 0.4327, 0.7454, 0.7811], ["O", 0.5169, 0.152, 0.7385], ["Al", 0.3287, 0.5646, 0.8884], ["O", 0.5338, 0.641, 0.7505], ["O", 0.9686, 0.4817, 0.6241], ["Al", 0.1798, 0.9909, 0.6414], ["O", 0.7296, 0.7633, 0.8476], ["O", 0.1447, 0.1375, 0.7481], ["O", 0.0692, 0.594, 0.712], ["O", 0.5209, 0.9921, 0.9615], ["O", 0.2768, 0.6257, 0.63], ["O", 0.1682, 0.9681, 0.6773], ["Pr", 0.6287, 0.3931, 0.7101], ["O", 0.8734, 0.0981, 0.8122], ["Pr", 0.419, 0.8354, 0.6624], ["Pr", 0.8659, 0.9864, 0.8677], ["Pr", 0.5317, 0.2014, 0.7865], ["O", 0.8035, 0.3298, 0.9153], ["Pr", 0.9789, 0.4609, 0.7589], ["O", 0.174, 0.8308, 0.9597], ["Pr", 0.343, 0.3845, 0.7548], ["O", 0.1884, 0.5914, 0.8998], ["O", 0.6682, 0.3775, 0.8261], ["O", 0.8324, 0.6478, 0.9597], ["O", 0.5126, 0.5302, 0.9651], ["O", 0.4315, 0.6878, 0.8628], ["Al", 0.9548, 0.4466, 0.6921], ["O", 0.5192, 0.628, 0.8073], ["O", 0.1315, 0.9058, 0.797], ["O", 0.3229, 0.7798, 0.8186], ["Pr", 0.3006, 0.0557, 0.7159], ["Al", 0.1136, 0.4718, 0.6385], ["O", 0.9511, 0.5284, 0.8575], ["Pr", 0.3163, 0.7512, 0.9401], ["Al", 0.7271, 0.1844, 0.8928], ["Pr", 0.6709, 0.0884, 0.7212], ["O", 0.234, 0.3793, 0.8903], ["O", 0.7707, 0.6218, 0.7259], ["Al", 0.8175, 0.481, 0.6384], ["O", 0.673, 0.8594, 0.9629], ["O", 0.864, 0.8126, 0.8992], ["Al", 0.6385, 0.6282, 0.6399], ["O", 0.1154, 0.1176, 0.8528], ["O", 0.5278, 0.5002, 0.8624], ["Pr", 0.3611, 0.3728, 0.935], ["O", 0.0412, 0.0019, 0.6278], ["O", 0.1913, 0.8479, 0.6281], ["O", 0.7735, 0.2498, 0.7817], ["O", 0.0358, 0.1115, 0.9089], ["Pr", 0.1007, 0.0946, 0.8025], ["O", 0.8371, 0.1527, 0.9624], ["O", 0.6628, 0.3259, 0.6272], ["Pr", 0.6746, 0.6908, 0.9324], ["Pr", 0.3345, 0.4222, 0.6686], ["Pr", 0.9709, 0.7597, 0.697], ["Al", 0.7869, 0.0921, 0.7807], ["Pr", 0.002, 0.3148, 0.9281], ["O", 0.2417, 0.5798, 0.75], ["Pr", 0.0859, 0.8838, 0.9171], ["O", 0.8304, 0.3323, 0.7163], ["O", 0.3353, 0.8397, 0.7081], ["O", 0.3418, 0.9138, 0.912], ["Pr", 0.496, 0.159, 0.9289], ["Pr", 0.7006, 0.6217, 0.7775], ["O", 0.8897, 0.9147, 0.7104], ["Al", 0.9628, 0.0177, 0.7405], ["O", 0.5169, 0.0284, 0.6282], ["O", 0.1526, 0.3444, 0.6269], ["O", 0.6714, 0.3417, 0.9605], ["O", 0.9084, 0.8868, 0.7685], ["Al", 0.5462, 0.6477, 0.8437], ["O", 0.6823, 0.0287, 0.9126], ["O", 0.4839, 0.4863, 0.6263], ["Al", 0.0628, 0.6242, 0.8851], ["O", 0.3563, 0.6141, 0.6926], ["O", 0.0447, 0.4738, 0.8037], ["Pr", 0.7664, 0.583, 0.8718]]}, "structure_after_r2scan": {"lattice_angstrom": [[9.567, 5.524, 0.0], [-9.567, 5.524, 0.0], [0.0, 0.0, 47.608]], "sites_fractional": [["Ga", 0.9933, 0.4993, 0.5856], ["Ga", 0.1661, 0.8304, 0.5904], ["Ga", 0.0035, 0.9979, 0.592], ["Ga", 0.1656, 0.3315, 0.5906], ["Ga", 0.324, 0.6595, 0.593], ["Ga", 0.3315, 0.1639, 0.5904], ["Ga", 0.4915, 0.4951, 0.5885], ["Ga", 0.6602, 0.8261, 0.5922], ["Ga", 0.4946, 0.9975, 0.5916], ["Ga", 0.6617, 0.3306, 0.5881], ["Ga", 0.827, 0.6652, 0.588], ["Ga", 0.831, 0.1633, 0.583], ["N", 0.1638, 0.6642, 0.5757], ["N", 0.3323, 0.9993, 0.5757], ["N", 0.1669, 0.1673, 0.5765], ["N", 0.3278, 0.4993, 0.5758], ["N", 0.4937, 0.8294, 0.5786], ["N", 0.4959, 0.3294, 0.5758], ["N", 0.6609, 0.6633, 0.5752], ["N", 0.8317, 0.995, 0.5778], ["N", 0.6635, 0.1637, 0.5758], ["N", 0.8258, 0.4972, 0.5747], ["N", 0.9968, 0.829, 0.5763], ["N", 0.9974, 0.3312, 0.5752], ["Ga", 0.1683, 0.6682, 0.535], ["Ga", 0.3332, 0.0002, 0.5353], ["Ga", 0.1673, 0.167, 0.5356], ["Ga", 0.3326, 0.5008, 0.5353], ["Ga", 0.4984, 0.8322, 0.5366], ["Ga", 0.4984, 0.3326, 0.5349], ["Ga", 0.6657, 0.6662, 0.5348], ["Ga", 0.8333, 0.9966, 0.5352], ["Ga", 0.6643, 0.1657, 0.5343], ["Ga", 0.8319, 0.5002, 0.534], ["Ga", 0.0003, 0.8329, 0.5354], ["Ga", 0.0017, 0.334, 0.534], ["N", 0.0, 0.5, 0.5213], ["N", 0.1667, 0.8333, 0.5213], ["N", 0.0, 0.0, 0.5213], ["N", 0.1667, 0.3333, 0.5213], ["N", 0.3333, 0.6667, 0.5213], ["N", 0.3333, 0.1667, 0.5213], ["N", 0.5, 0.5, 0.5213], ["N", 0.6667, 0.8333, 0.5213], ["N", 0.5, 0.0, 0.5213], ["N", 0.6667, 0.3333, 0.5213], ["N", 0.8333, 0.6667, 0.5213], ["N", 0.8333, 0.1667, 0.5213], ["Ga", 0.0, 0.5, 0.4802], ["Ga", 0.1667, 0.8333, 0.4802], ["Ga", 0.0, 0.0, 0.4802], ["Ga", 0.1667, 0.3333, 0.4802], ["Ga", 0.3333, 0.6667, 0.4802], ["Ga", 0.3333, 0.1667, 0.4802], ["Ga", 0.5, 0.5, 0.4802], ["Ga", 0.6667, 0.8333, 0.4802], ["Ga", 0.5, 0.0, 0.4802], ["Ga", 0.6667, 0.3333, 0.4802], ["Ga", 0.8333, 0.6667, 0.4802], ["Ga", 0.8333, 0.1667, 0.4802], ["N", 0.1667, 0.6667, 0.4668], ["N", 0.3333, 1.0, 0.4668], ["N", 0.1667, 0.1667, 0.4668], ["N", 0.3333, 0.5, 0.4668], ["N", 0.5, 0.8333, 0.4668], ["N", 0.5, 0.3333, 0.4668], ["N", 0.6667, 0.6667, 0.4668], ["N", 0.8333, 1.0, 0.4668], ["N", 0.6667, 0.1667, 0.4668], ["N", 0.8333, 0.5, 0.4668], ["N", 0.0, 0.8333, 0.4668], ["N", 1.0, 0.3333, 0.4668], ["Ga", 0.1667, 0.6667, 0.4257], ["Ga", 0.3333, 1.0, 0.4257], ["Ga", 0.1667, 0.1667, 0.4257], ["Ga", 0.3333, 0.5, 0.4257], ["Ga", 0.5, 0.8333, 0.4257], ["Ga", 0.5, 0.3333, 0.4257], ["Ga", 0.6667, 0.6667, 0.4257], ["Ga", 0.8333, 1.0, 0.4257], ["Ga", 0.6667, 0.1667, 0.4257], ["Ga", 0.8333, 0.5, 0.4257], ["Ga", 0.0, 0.8333, 0.4257], ["Ga", 1.0, 0.3333, 0.4257], ["N", 0.0, 0.5, 0.4122], ["N", 0.1667, 0.8333, 0.4122], ["N", 0.0, 0.0, 0.4122], ["N", 0.1667, 0.3333, 0.4122], ["N", 0.3333, 0.6667, 0.4122], ["N", 0.3333, 0.1667, 0.4122], ["N", 0.5, 0.5, 0.4122], ["N", 0.6667, 0.8333, 0.4122], ["N", 0.5, 0.0, 0.4122], ["N", 0.6667, 0.3333, 0.4122], ["N", 0.8333, 0.6667, 0.4122], ["N", 0.8333, 0.1667, 0.4122], ["Ga", 0.0, 0.5, 0.3711], ["Ga", 0.1667, 0.8333, 0.3711], ["Ga", 0.0, 0.0, 0.3711], ["Ga", 0.1667, 0.3333, 0.3711], ["Ga", 0.3333, 0.6667, 0.3711], ["Ga", 0.3333, 0.1667, 0.3711], ["Ga", 0.5, 0.5, 0.3711], ["Ga", 0.6667, 0.8333, 0.3711], ["Ga", 0.5, 0.0, 0.3711], ["Ga", 0.6667, 0.3333, 0.3711], ["Ga", 0.8333, 0.6667, 0.3711], ["Ga", 0.8333, 0.1667, 0.3711], ["N", 0.1667, 0.6667, 0.3577], ["N", 0.3333, 1.0, 0.3577], ["N", 0.1667, 0.1667, 0.3577], ["N", 0.3333, 0.5, 0.3577], ["N", 0.5, 0.8333, 0.3577], ["N", 0.5, 0.3333, 0.3577], ["N", 0.6667, 0.6667, 0.3577], ["N", 0.8333, 1.0, 0.3577], ["N", 0.6667, 0.1667, 0.3577], ["N", 0.8333, 0.5, 0.3577], ["N", 0.0, 0.8333, 0.3577], ["N", 1.0, 0.3333, 0.3577], ["H", 0.3333, 1.0, 0.3363], ["H", 0.1667, 0.1667, 0.3363], ["H", 0.3333, 0.5, 0.3363], ["H", 0.5, 0.8333, 0.3363], ["H", 0.6667, 0.6667, 0.3363], ["H", 0.6667, 0.1667, 0.3363], ["H", 0.8333, 0.5, 0.3363], ["H", 0.0, 0.8333, 0.3363], ["H", 1.0, 0.3333, 0.3363], ["Ga", 0.9957, 0.4984, 0.9968], ["Ga", 0.1731, 0.8355, 0.9967], ["Ga", 0.0029, 0.0029, 0.0066], ["Ga", 0.1685, 0.3389, 0.9987], ["Ga", 0.3346, 0.6644, 0.008], ["Ga", 0.3414, 0.1717, 0.9965], ["Ga", 0.5084, 0.5046, 0.0018], ["Ga", 0.6716, 0.8347, 0.001], ["Ga", 0.5086, 0.0074, 0.9978], ["Ga", 0.6705, 0.3387, 0.9984], ["Ga", 0.8351, 0.6638, 0.9976], ["Ga", 0.8419, 0.1746, 0.9998], ["N", 0.1661, 0.6658, 0.0125], ["N", 0.3391, 0.0029, 0.0115], ["N", 0.172, 0.1712, 0.0122], ["N", 0.3358, 0.4989, 0.015], ["N", 0.5024, 0.8361, 0.0131], ["N", 0.5023, 0.3343, 0.0137], ["N", 0.6762, 0.6733, 0.0144], ["N", 0.8368, 0.0042, 0.0146], ["N", 0.6719, 0.1702, 0.0128], ["N", 0.8368, 0.5029, 0.0137], ["N", 0.0053, 0.8348, 0.0119], ["N", 0.0049, 0.3392, 0.0134], ["Ga", 0.1633, 0.6658, 0.0543], ["Ga", 0.3345, 0.001, 0.0529], ["Ga", 0.17, 0.1695, 0.0542], ["Ga", 0.3335, 0.4978, 0.0556], ["Ga", 0.502, 0.8362, 0.0549], ["Ga", 0.5007, 0.3326, 0.054], ["Ga", 0.6688, 0.6674, 0.0546], ["Ga", 0.8328, 0.0012, 0.0553], ["Ga", 0.6673, 0.168, 0.0537], ["Ga", 0.8332, 0.4998, 0.0538], ["Ga", 1.0, 0.8309, 0.0541], ["Ga", 0.0005, 0.3347, 0.0539], ["N", 0.0, 0.5, 0.068], ["N", 0.1667, 0.8333, 0.068], ["N", 0.0, 0.0, 0.068], ["N", 0.1667, 0.3333, 0.068], ["N", 0.3333, 0.6667, 0.068], ["N", 0.3333, 0.1667, 0.068], ["N", 0.5, 0.5, 0.068], ["N", 0.6667, 0.8333, 0.068], ["N", 0.5, 0.0, 0.068], ["N", 0.6667, 0.3333, 0.068], ["N", 0.8333, 0.6667, 0.068], ["N", 0.8333, 0.1667, 0.068], ["Ga", 0.0, 0.5, 0.1091], ["Ga", 0.1667, 0.8333, 0.1091], ["Ga", 0.0, 0.0, 0.1091], ["Ga", 0.1667, 0.3333, 0.1091], ["Ga", 0.3333, 0.6667, 0.1091], ["Ga", 0.3333, 0.1667, 0.1091], ["Ga", 0.5, 0.5, 0.1091], ["Ga", 0.6667, 0.8333, 0.1091], ["Ga", 0.5, 0.0, 0.1091], ["Ga", 0.6667, 0.3333, 0.1091], ["Ga", 0.8333, 0.6667, 0.1091], ["Ga", 0.8333, 0.1667, 0.1091], ["N", 0.1667, 0.6667, 0.1226], ["N", 0.3333, 1.0, 0.1226], ["N", 0.1667, 0.1667, 0.1226], ["N", 0.3333, 0.5, 0.1226], ["N", 0.5, 0.8333, 0.1226], ["N", 0.5, 0.3333, 0.1226], ["N", 0.6667, 0.6667, 0.1226], ["N", 0.8333, 1.0, 0.1226], ["N", 0.6667, 0.1667, 0.1226], ["N", 0.8333, 0.5, 0.1226], ["N", 0.0, 0.8333, 0.1226], ["N", 1.0, 0.3333, 0.1226], ["Ga", 0.1667, 0.6667, 0.1637], ["Ga", 0.3333, 1.0, 0.1637], ["Ga", 0.1667, 0.1667, 0.1637], ["Ga", 0.3333, 0.5, 0.1637], ["Ga", 0.5, 0.8333, 0.1637], ["Ga", 0.5, 0.3333, 0.1637], ["Ga", 0.6667, 0.6667, 0.1637], ["Ga", 0.8333, 1.0, 0.1637], ["Ga", 0.6667, 0.1667, 0.1637], ["Ga", 0.8333, 0.5, 0.1637], ["Ga", 0.0, 0.8333, 0.1637], ["Ga", 1.0, 0.3333, 0.1637], ["N", 0.0, 0.5, 0.1771], ["N", 0.1667, 0.8333, 0.1771], ["N", 0.0, 0.0, 0.1771], ["N", 0.1667, 0.3333, 0.1771], ["N", 0.3333, 0.6667, 0.1771], ["N", 0.3333, 0.1667, 0.1771], ["N", 0.5, 0.5, 0.1771], ["N", 0.6667, 0.8333, 0.1771], ["N", 0.5, 0.0, 0.1771], ["N", 0.6667, 0.3333, 0.1771], ["N", 0.8333, 0.6667, 0.1771], ["N", 0.8333, 0.1667, 0.1771], ["Ga", 0.0, 0.5, 0.2182], ["Ga", 0.1667, 0.8333, 0.2182], ["Ga", 0.0, 0.0, 0.2182], ["Ga", 0.1667, 0.3333, 0.2182], ["Ga", 0.3333, 0.6667, 0.2182], ["Ga", 0.3333, 0.1667, 0.2182], ["Ga", 0.5, 0.5, 0.2182], ["Ga", 0.6667, 0.8333, 0.2182], ["Ga", 0.5, 0.0, 0.2182], ["Ga", 0.6667, 0.3333, 0.2182], ["Ga", 0.8333, 0.6667, 0.2182], ["Ga", 0.8333, 0.1667, 0.2182], ["N", 0.1667, 0.6667, 0.2317], ["N", 0.3333, 1.0, 0.2317], ["N", 0.1667, 0.1667, 0.2317], ["N", 0.3333, 0.5, 0.2317], ["N", 0.5, 0.8333, 0.2317], ["N", 0.5, 0.3333, 0.2317], ["N", 0.6667, 0.6667, 0.2317], ["N", 0.8333, 1.0, 0.2317], ["N", 0.6667, 0.1667, 0.2317], ["N", 0.8333, 0.5, 0.2317], ["N", 0.0, 0.8333, 0.2317], ["N", 1.0, 0.3333, 0.2317], ["H", 0.3333, 1.0, 0.2531], ["H", 0.1667, 0.1667, 0.2531], ["H", 0.3333, 0.5, 0.2531], ["H", 0.5, 0.8333, 0.2531], ["H", 0.6667, 0.6667, 0.2531], ["H", 0.6667, 0.1667, 0.2531], ["H", 0.8333, 0.5, 0.2531], ["H", 0.0, 0.8333, 0.2531], ["H", 1.0, 0.3333, 0.2531], ["O", 0.133, 0.8021, 0.8719], ["Al", 0.2518, 0.6696, 0.7194], ["Pr", 0.8527, 0.3273, 0.8325], ["O", 0.3495, 0.1855, 0.9585], ["Pr", 0.42, 0.3076, 0.8433], ["O", 0.5982, 0.5876, 0.6756], ["Al", 0.7072, 0.0208, 0.9479], ["O", 0.8505, 0.518, 0.6751], ["O", 0.1073, 0.8808, 0.7384], ["O", 0.3553, 0.2318, 0.8932], ["O", 0.9681, 0.4829, 0.9591], ["O", 0.0622, 0.4272, 0.6741], ["O", 0.9482, 0.6103, 0.9125], ["Al", 0.5153, 0.1794, 0.6444], ["Pr", 0.3925, 0.9398, 0.8589], ["O", 0.5921, 0.0083, 0.7727], ["O", 0.3482, 0.1531, 0.6301], ["O", 0.1772, 0.3647, 0.961], ["Al", 0.8153, 0.4889, 0.939], ["O", 0.9334, 0.6621, 0.7785], ["O", 0.5929, 0.1413, 0.8777], ["Pr", 0.6468, 0.7686, 0.7078], ["O", 0.8916, 0.2151, 0.8737], ["Al", 0.1873, 0.2109, 0.8861], ["O", 0.4384, 0.6306, 0.9191], ["O", 0.3707, 0.3445, 0.7088], ["O", 0.5207, 0.1832, 0.6806], ["O", 0.7892, 0.6221, 0.6269], ["O", 0.6033, 0.9353, 0.6881], ["Pr", 0.0811, 0.7117, 0.822], ["O", 0.6553, 0.7903, 0.6293], ["O", 0.8437, 0.1108, 0.747], ["Al", 0.0184, 0.8429, 0.7698], ["O", 0.6565, 0.4776, 0.915], ["O", 0.4288, 0.1156, 0.8273], ["O", 0.5594, 0.4297, 0.761], ["O", 0.3196, 0.2967, 0.798], ["Pr", 0.4258, 0.7737, 0.7808], ["O", 0.498, 0.1788, 0.7388], ["Al", 0.3511, 0.5779, 0.8859], ["O", 0.5345, 0.6763, 0.7494], ["O", 0.9671, 0.4879, 0.6245], ["Al", 0.1842, 0.9925, 0.642], ["O", 0.7328, 0.7701, 0.8491], ["O", 0.1277, 0.159, 0.7483], ["O", 0.0672, 0.6076, 0.7139], ["O", 0.5426, 0.0074, 0.9587], ["O", 0.2767, 0.6325, 0.6314], ["O", 0.1853, 0.9626, 0.6775], ["Pr", 0.6216, 0.4123, 0.7123], ["O", 0.8696, 0.1234, 0.8101], ["Pr", 0.3931, 0.8487, 0.667], ["Pr", 0.8805, 0.9888, 0.8724], ["Pr", 0.5391, 0.2288, 0.7865], ["O", 0.7854, 0.3064, 0.9175], ["Pr", 0.9701, 0.4826, 0.7614], ["O", 0.1864, 0.8232, 0.9591], ["Pr", 0.3376, 0.413, 0.7553], ["O", 0.1989, 0.6054, 0.8984], ["O", 0.6619, 0.4161, 0.8304], ["O", 0.8346, 0.6543, 0.9595], ["O", 0.5137, 0.5421, 0.9655], ["O", 0.4427, 0.7411, 0.8645], ["Al", 0.949, 0.4578, 0.6943], ["O", 0.5249, 0.6735, 0.8081], ["O", 0.1047, 0.9205, 0.8011], ["O", 0.3074, 0.7998, 0.817], ["Pr", 0.2846, 0.0865, 0.718], ["Al", 0.1104, 0.4792, 0.64], ["O", 0.9451, 0.5365, 0.8584], ["Pr", 0.3518, 0.7881, 0.9342], ["Al", 0.7437, 0.1694, 0.8935], ["Pr", 0.6412, 0.0996, 0.7209], ["O", 0.2231, 0.3846, 0.8945], ["O", 0.769, 0.6434, 0.7264], ["Al", 0.8182, 0.4873, 0.6398], ["O", 0.6878, 0.8666, 0.9631], ["O", 0.8607, 0.8042, 0.9002], ["Al", 0.64, 0.6339, 0.6402], ["O", 0.1279, 0.1473, 0.8521], ["O", 0.4796, 0.5317, 0.8653], ["Pr", 0.3631, 0.3842, 0.9346], ["O", 0.0446, 0.0025, 0.6283], ["O", 0.1937, 0.8497, 0.6279], ["O", 0.7737, 0.2796, 0.7832], ["O", 0.0625, 0.087, 0.9086], ["Pr", 0.0856, 0.1167, 0.8027], ["O", 0.8568, 0.1619, 0.9619], ["O", 0.6654, 0.3302, 0.6281], ["Pr", 0.6759, 0.6966, 0.932], ["Pr", 0.3371, 0.4468, 0.669], ["Pr", 0.9731, 0.7706, 0.7004], ["Al", 0.7729, 0.115, 0.7801], ["Pr", 0.017, 0.3506, 0.9267], ["O", 0.2346, 0.5811, 0.7519], ["Pr", 0.0897, 0.8834, 0.9178], ["O", 0.8185, 0.3486, 0.7183], ["O", 0.342, 0.8537, 0.7156], ["O", 0.3466, 0.9503, 0.9093], ["Pr", 0.5201, 0.1962, 0.9232], ["Pr", 0.6954, 0.6529, 0.7779], ["O", 0.8947, 0.9326, 0.7091], ["Al", 0.9477, 0.033, 0.74], ["O", 0.5135, 0.0311, 0.6295], ["O", 0.1517, 0.353, 0.6281], ["O", 0.6724, 0.3528, 0.9611], ["O", 0.8965, 0.9037, 0.7681], ["Al", 0.5484, 0.6896, 0.8448], ["O", 0.7171, 0.0142, 0.9114], ["O", 0.485, 0.4924, 0.6267], ["Al", 0.0629, 0.629, 0.8856], ["O", 0.347, 0.6327, 0.6928], ["O", 0.0352, 0.4895, 0.8062], ["Pr", 0.7571, 0.5811, 0.8715]]}, "definitions": "The barrier for holes is the channel's valence edge less the insulator's, and that for electrons is the insulator's conduction edge less the channel's. By our own rule, the glass's valence edge passes over one filled level for every 20 anions, which in oxides usually puts it 0.2 to 0.7 eV under the highest, and with nitrogen can put it further. Its conduction edge passes over up to as many empty levels that are spread over fewer than ten atoms.", "run_times": ["r²SCAN and HSE06 on the channel's crystal in our DFT code (4 atoms): 11 s on 16 vCPUs (Intel Xeon).", "melt, quench and vibrations of the glass with PET-MAD, 6 runs (100 atoms): 1,958 to 5,308 s each on 4 vCPUs (AMD EPYC).", "r²SCAN relaxation of the glass in our DFT code, 6 runs (100 atoms): 185 to 759 s each on 16 vCPUs (AMD EPYC, Intel Xeon).", "levels of the glass in our DFT code, once with HSE06 and twice with dielectric-dependent PBE0, 6 runs (100 atoms): 222 to 476 s each on 16 vCPUs (AMD EPYC, Intel Xeon).", "melt and quench of the insulator on the channel with PET-MAD, 10 runs (282 atoms): 1,151 to 1,733 s each on 16 vCPUs (AMD EPYC).", "r²SCAN relaxation of the stack in our DFT code, 10 runs (372 atoms): 466 to 1,408 s each on 16 vCPUs (AMD EPYC, Intel Xeon)."]}